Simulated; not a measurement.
{"formula": "CsGaGeO4", "space_group": "P6_3", "property": "effective masses", "method": {"name": "r²SCAN without spin–orbit coupling or phonons, as the bare bands' conductivity masses, averaged over each edge's carriers at 300 K", "program": "The DFT code and BoltzTraP2 26.3.1", "known_error": "We have no test on bands as narrow as its holes', whose masses depend strongly on the functional, and whose real carriers often hop as small polarons, while in our tests the electrons' masses of 12 semiconductors were 8% off HSE06's."}, "notes": ["A carrier's mass is the harmonic mean over directions.", "The distance to the next band is the least at one k-point, among the states within 0.1 eV of the edge.", "Values are capped at 50 mₑ. A heavier mass is only rough, and the interpolation's noise can make it far too light.", "The remaining notes are on the crystal's structure and ground state.", "The gap in r²SCAN is typically 20 to 30% too narrow, by our tests."], "values": {"electron_mass_mₑ": 0.4, "electron_masses_by_direction_mₑ": {"in the ab plane": 0.41, "along c": 0.38}, "electron_density_of_states_mass_mₑ": 0.39, "effective_density_of_conduction_states_at_300_K_per_cm3": 6.2e+18, "conduction_bottom_at": "Γ", "distance_to_the_next_conduction_band_eV": 1.68, "hole_mass_mₑ": 6.9, "hole_masses_by_direction_mₑ": {"in the ab plane": "over 50", "along c": 2.5}, "hole_density_of_states_mass_mₑ": 18, "effective_density_of_valence_states_at_300_K_per_cm3": 2e+21, "valence_top_at": "K", "distance_to_the_next_valence_band_eV": 0.0}, "structure": {"cell": {"a": 5.508, "c": 9.316}, "sites": [["Cs", "2a", 0, 0, 0], ["Ga", "2b", "1/3", "2/3", 0.1901], ["Ge", "2b", "1/3", "2/3", 0.8064], ["O", "2b", "1/3", "2/3", 0.9934], ["O", "6c", 0.01, 0.6168, 0.7478]], "relaxed_in": "r²SCAN", "starting_structure": "a calculated one, made by putting other elements into a structure from the Materials Project or the Crystallography Open Database and relaxing it with the learned potential PET-OMat"}, "ground_state": {"method": "r²SCAN", "program": "dft", "energy_above_hull_meV_per_atom": 16, "magnetic_order": "none"}, "notes_on_the_results": {"notes": ["Holes, whose edge lies at K: 59 mₑ in the ab plane and 2.51 along c, with a harmonic mean of 6.94. Their density-of-states mass, with all bands and valleys, is 18.2 mₑ. At the edge's own wavevector, the next band lies 0.25 eV lower. Among the states within 0.1 eV of the edge, that vertical distance falls to zero."]}, "run_times": {"this_property": ["r²SCAN single point with band energies, 3 runs (14 atoms, 48 k-points): from 11 s (bands at 1 k-point) to 23 s (bands at 36 k-points) on 4 vCPUs (Intel Xeon), summing to 56 s.", "r²SCAN single point with band energies, 4 runs (14 atoms, 48 k-points): from 17 s (bands at 247 k-points) to 40 s (bands at 320 k-points) on 16 vCPUs (Intel Xeon), summing to 1.8 min.", "BoltzTraP2, band interpolation and Boltzmann transport (14 atoms, 7 bands, 515 irreducible k-points): 43 s on 4 vCPUs (AMD EPYC).", "Together these used 35 vCPU-minutes."]}}